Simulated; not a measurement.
{"material": "amorphous La₀.₈Mg₀.₂O₁.₄ on Ga₂AsSb", "family": "amorphous insulators on silicon, germanium and other cubic channels", "design": {"channel": "Ga2AsSb", "host": "La", "guest": "Mg", "share": 0.2, "nitrogen": 0}, "what": "one periodic stack of amorphous La₀.₈Mg₀.₂O₁.₄ and Ga₂AsSb(001), with two interfaces", "formula": "Ga48La44Mg11As20O89Sb20", "method": "A stack is periodic, with two abrupt interfaces on Ga₂AsSb(001), and has no native oxide, interlayer, hydrogen or fixed charge. Both of the channel's faces end in Ga. The insulator has just enough extra anions to take the electrons of the faces' cut bonds. The channel is an unstrained, ordered cell of eight atoms, and not a random alloy. The insulator was melted and quenched between the faces by the learned potential PET-MAD, with every mass set to 25 u, under restraints that keep the channel whole, its back bonds free of anions, the anions apart and the film unpolarised. Then r²SCAN relaxed it for up to about eight steps at one k-point, with the channel's inner planes held, and lined up the two sides by the potentials at their atoms. The insulator's edges are medians over 6 cells of the glass alone, which PET-MAD quenched and r²SCAN relaxed. They are from PBE0 with 1/ε∞ of exact exchange, in one snapshot of PET-MAD's zero-point and 300 K vibrations. The channel's edges are HSE06's at r²SCAN's lattice, with the valence edge raised as spin–orbit coupling raises r²SCAN's. The code is our DFT code, but for the channel's lattice and spin–orbit shift and the glass's ε∞, which are VASP's.", "check_against_measurements": {"summary": "This method failed its check, against internal photoemission from one group on 12 channels and photoemission from seven groups on silicon. Between channels, a change in the insulator's conduction edge over the channel's valence edge was 0.68 eV off (root mean square), where 0.5 was allowed and predicting no change gives 0.70. A change of insulator was 0.69 eV off for electrons, against 0.64, and 0.87 for holes, against 0.92. Without silica, both were about twice as far off as predicting no change. Against internal photoemission, the conduction edges of insulators other than silica lay 0.5 eV too low on silicon, on average, and 0.5 eV too high on germanium. Barriers for holes were 0.7 eV too high on average, and Al₂O₃'s and HfO₂'s on silicon 0.9 to 2.3 eV too high. Nine of the alloy channels weren't compared, SiGe among them. The channel's gap, which the barrier for electrons subtracts, is unchecked, as are the density, the permittivity and the bonds.", "properties": {}}, "caveats": ["The potential feels no long-range field, and it sets where the ions near the interface end up, and so the interface's dipole. Melting eight pairs again in r²SCAN moved their mean barriers by up to 0.7 eV, and the standard errors leave that out.", "A stack has a gap if r²SCAN gives it over 0.3 eV at its one k-point. The others are averaged in, and the mean is unsound if they are the majority.", "By our own rule, a cell is partly crystallised if its cations' strongest Bragg peak is over half a perfect crystal's. Glassy ones have 0.15 to 0.4 of it, and some lie between.", "The hybrid's gaps of these glasses can miss those of real films by about 2 eV either way. Silica's is 9.9 eV against a measured 8.9 (Afanas'ev and Stesmans, 2000)."], "this_stack": {"electron_barrier_ev": 2.434, "hole_barrier_ev": 2.354, "r2scan_gap_at_one_k_point_ev": 1.336}, "mean_of_all_stacks": {"electron_barrier_ev": 2.457, "hole_barrier_ev": 2.331, "percent_with_a_gap": 80.0}, "partly_crystallised": false, "strongest_bragg_peak_of_the_cations": 0.21, "mean_atom_of_the_channel_faces": {"bonds_to_insulator_anions": 2.0, "bonds_to_insulator_cations": 0.062, "bonds_along_the_face": 0.0, "share_with_under_four_bonds": 0.0}, "largest_force_left_ev_angstrom": 0.064, "quench_ps": 14.1, "structure_from_learned_potential": {"lattice_angstrom": [[11.814, 0.0, 0.0], [0.0, 11.814, 0.0], [0.0, 0.0, 33.873]], "sites_fractional": [["Ga", 0.9762, 0.977, 0.4378], ["Ga", 0.2562, 0.2974, 0.4272], ["Ga", 0.0208, 0.5245, 0.4387], ["Ga", 0.2297, 0.7249, 0.4316], ["Ga", 0.5099, 0.0383, 0.4363], ["Ga", 0.7254, 0.2274, 0.4379], ["Ga", 0.5092, 0.4427, 0.4403], ["Ga", 0.7592, 0.7889, 0.4398], ["As", 0.1147, 0.3925, 0.3892], ["Sb", 0.3662, 0.1357, 0.3899], ["As", 0.1205, 0.8715, 0.3944], ["Sb", 0.3959, 0.6155, 0.3963], ["As", 0.6318, 0.362, 0.3909], ["Sb", 0.8766, 0.1255, 0.3932], ["As", 0.6202, 0.8886, 0.3956], ["Sb", 0.8662, 0.6315, 0.3973], ["Ga", 0.01, 0.2512, 0.3484], ["Ga", 0.237, 0.997, 0.3493], ["Ga", 0.0041, 0.746, 0.3499], ["Ga", 0.2484, 0.5086, 0.3489], ["Ga", 0.5089, 0.2479, 0.3468], ["Ga", 0.741, 0.0029, 0.349], ["Ga", 0.5112, 0.7524, 0.3504], ["Ga", 0.7431, 0.5028, 0.3498], ["As", 0.125, 0.125, 0.3052], ["Sb", 0.375, 0.375, 0.3052], ["As", 0.125, 0.625, 0.3052], ["Sb", 0.375, 0.875, 0.3052], ["As", 0.625, 0.125, 0.3052], ["Sb", 0.875, 0.375, 0.3052], ["As", 0.625, 0.625, 0.3052], ["Sb", 0.875, 0.875, 0.3052], ["Ga", 0.0087, 0.0, 0.2616], ["Ga", 0.2413, 0.25, 0.2616], ["Ga", 0.0087, 0.5, 0.2616], ["Ga", 0.2413, 0.75, 0.2616], ["Ga", 0.5087, 0.0, 0.2616], ["Ga", 0.7413, 0.25, 0.2616], ["Ga", 0.5087, 0.5, 0.2616], ["Ga", 0.7413, 0.75, 0.2616], ["As", 0.125, 0.375, 0.218], ["Sb", 0.375, 0.125, 0.218], ["As", 0.125, 0.875, 0.218], ["Sb", 0.375, 0.625, 0.218], ["As", 0.625, 0.375, 0.218], ["Sb", 0.875, 0.125, 0.218], ["As", 0.625, 0.875, 0.218], ["Sb", 0.875, 0.625, 0.218], ["Ga", 0.0087, 0.25, 0.1744], ["Ga", 0.2413, 0.0, 0.1744], ["Ga", 0.0087, 0.75, 0.1744], ["Ga", 0.2413, 0.5, 0.1744], ["Ga", 0.5087, 0.25, 0.1744], ["Ga", 0.7413, 0.0, 0.1744], ["Ga", 0.5087, 0.75, 0.1744], ["Ga", 0.7413, 0.5, 0.1744], ["As", 0.125, 0.125, 0.1308], ["Sb", 0.375, 0.375, 0.1308], ["As", 0.125, 0.625, 0.1308], ["Sb", 0.375, 0.875, 0.1308], ["As", 0.625, 0.125, 0.1308], ["Sb", 0.875, 0.375, 0.1308], ["As", 0.625, 0.625, 0.1308], ["Sb", 0.875, 0.875, 0.1308], ["Ga", 0.0156, 0.9951, 0.0859], ["Ga", 0.2411, 0.2501, 0.086], ["Ga", 0.0061, 0.5055, 0.0879], ["Ga", 0.2412, 0.7475, 0.0886], ["Ga", 0.5053, 0.006, 0.0877], ["Ga", 0.7517, 0.2382, 0.0864], ["Ga", 0.517, 0.492, 0.0879], ["Ga", 0.7409, 0.7493, 0.0864], ["As", 0.1172, 0.3771, 0.0451], ["Sb", 0.3828, 0.1321, 0.0386], ["As", 0.134, 0.8685, 0.0417], ["Sb", 0.3768, 0.6191, 0.048], ["As", 0.6339, 0.3621, 0.044], ["Sb", 0.8915, 0.1195, 0.0387], ["As", 0.6203, 0.8799, 0.0456], ["Sb", 0.8816, 0.6318, 0.0407], ["Ga", 0.9884, 0.2816, 0.9952], ["Ga", 0.269, 0.9765, 0.9989], ["Ga", 0.0386, 0.7308, 0.995], ["Ga", 0.2326, 0.5086, 0.0056], ["Ga", 0.5541, 0.2231, 0.9941], ["Ga", 0.7451, 0.9937, 0.0011], ["Ga", 0.4763, 0.7725, 0.0071], ["Ga", 0.7753, 0.4664, 0.0059], ["La", 0.0821, 0.7517, 0.8482], ["O", 0.2229, 0.3638, 0.8813], ["O", 0.992, 0.7859, 0.9466], ["O", 0.4521, 0.6635, 0.5351], ["Mg", 0.423, 0.4216, 0.6699], ["La", 0.32, 0.5536, 0.5012], ["O", 0.7115, 0.5224, 0.9603], ["O", 0.5084, 0.035, 0.7297], ["La", 0.2124, 0.9499, 0.4956], ["O", 0.6573, 0.1131, 0.9757], ["La", 0.7029, 0.9689, 0.7488], ["O", 0.0066, 0.9513, 0.849], ["La", 0.2706, 0.2464, 0.9456], ["O", 0.1949, 0.8619, 0.8955], ["O", 0.2213, 0.0616, 0.6335], ["O", 0.5272, 0.2525, 0.8404], ["O", 0.0127, 0.26, 0.7267], ["O", 0.876, 0.0713, 0.9017], ["O", 0.8364, 0.6143, 0.6488], ["O", 0.96, 0.4651, 0.4847], ["La", 0.0888, 0.0551, 0.5836], ["La", 0.5779, 0.9029, 0.9341], ["La", 0.8337, 0.6421, 0.7809], ["La", 0.2772, 0.2375, 0.8307], ["Mg", 0.5954, 0.0942, 0.8351], ["O", 0.1435, 0.6098, 0.4536], ["O", 0.1214, 0.5824, 0.81], ["O", 0.5763, 0.6779, 0.6638], ["O", 0.699, 0.7574, 0.489], ["O", 1.0, 0.5499, 0.7392], ["O", 0.2991, 0.7723, 0.4781], ["O", 0.392, 0.6613, 0.7982], ["O", 0.5286, 0.4224, 0.7219], ["O", 0.7542, 0.7898, 0.5921], ["O", 0.1484, 0.036, 0.7207], ["La", 0.0363, 0.388, 0.7773], ["O", 0.6418, 0.5193, 0.8856], ["O", 0.3752, 0.4961, 0.6211], ["La", 0.1559, 0.2126, 0.6816], ["O", 0.3689, 0.3802, 0.454], ["La", 0.8346, 0.9673, 0.6334], ["O", 0.1805, 0.62, 0.8892], ["O", 0.7532, 0.2841, 0.892], ["O", 0.8176, 0.8365, 0.7842], ["O", 0.6505, 0.584, 0.8026], ["O", 0.5427, 0.9, 0.5517], ["La", 0.2881, 0.5248, 0.8409], ["O", 0.4166, 0.5883, 0.8904], ["O", 0.2683, 0.0816, 0.5435], ["Mg", 0.3607, 0.398, 0.7388], ["O", 0.3992, 0.8288, 0.6222], ["La", 0.5201, 0.5046, 0.9413], ["O", 0.0777, 0.2085, 0.8173], ["O", 0.3379, 0.2927, 0.694], ["O", 0.5583, 0.3509, 0.6435], ["O", 0.6024, 0.07, 0.894], ["O", 0.8313, 0.0291, 0.5655], ["La", 0.3095, 0.6644, 0.6518], ["O", 0.9118, 0.5194, 0.9089], ["O", 0.0364, 0.0454, 0.4819], ["Mg", 0.0729, 0.762, 0.5864], ["O", 0.4369, 0.8227, 0.8928], ["La", 0.0116, 0.5522, 0.6702], ["O", 0.7345, 0.8805, 0.685], ["O", 0.5034, 0.9612, 0.822], ["O", 0.5104, 0.1828, 0.5558], ["Mg", 0.0082, 0.5573, 0.5321], ["O", 0.1224, 0.8845, 0.5497], ["La", 0.1689, 0.9037, 0.6752], ["La", 0.8946, 0.2001, 0.8481], ["La", 0.0902, 0.0167, 0.7861], ["O", 0.723, 0.3062, 0.562], ["O", 0.0374, 0.2395, 0.5565], ["La", 0.3419, 0.9718, 0.8692], ["O", 0.9469, 0.6988, 0.5539], ["O", 0.3782, 0.8751, 0.9795], ["O", 0.1308, 0.708, 0.6904], ["La", 0.7583, 0.4545, 0.516], ["Mg", 0.8257, 0.6246, 0.5909], ["O", 0.9495, 0.1373, 0.6447], ["La", 0.4149, 0.0138, 0.5896], ["La", 0.6687, 0.399, 0.8345], ["O", 0.796, 0.2649, 0.4851], ["O", 0.8655, 0.3643, 0.9775], ["O", 0.2698, 0.0479, 0.8092], ["O", 0.1655, 0.8308, 0.7871], ["Mg", 0.7355, 0.1377, 0.9219], ["O", 0.3363, 0.8199, 0.7074], ["O", 0.8602, 0.3747, 0.8125], ["O", 0.7619, 0.8999, 0.9587], ["Mg", 0.7386, 0.7192, 0.6787], ["La", 0.0375, 0.9696, 0.9236], ["La", 0.6918, 0.4753, 0.6745], ["O", 0.0841, 0.3735, 0.6408], ["O", 0.7327, 0.6166, 0.725], ["La", 0.3037, 0.7196, 0.9299], ["La", 0.5515, 0.1878, 0.6891], ["La", 0.5316, 0.3932, 0.5784], ["O", 0.574, 0.4539, 0.4887], ["O", 0.1407, 0.6171, 0.979], ["La", 0.5458, 0.6922, 0.8519], ["O", 0.6123, 0.1364, 0.4612], ["O", 0.7544, 0.0818, 0.8152], ["La", 0.3757, 0.217, 0.5065], ["La", 0.0898, 0.4743, 0.9226], ["O", 0.5343, 0.0487, 0.6421], ["O", 0.356, 0.3821, 0.5435], ["O", 0.1967, 0.0469, 0.9574], ["O", 0.1448, 0.6252, 0.6148], ["La", 0.3932, 0.9144, 0.7688], ["O", 0.1977, 0.2358, 0.4728], ["Mg", 0.7945, 0.4142, 0.9245], ["O", 0.6701, 0.5493, 0.576], ["O", 0.5172, 0.7022, 0.9606], ["La", 0.9026, 0.3088, 0.6039], ["O", 0.7393, 0.1314, 0.7064], ["O", 0.0172, 0.8887, 0.6246], ["O", 0.3364, 0.5466, 0.7097], ["O", 0.4213, 0.9969, 0.479], ["O", 0.5007, 0.2885, 0.9474], ["O", 0.8381, 0.3612, 0.6675], ["O", 0.2956, 0.4478, 0.9608], ["La", 0.5008, 0.81, 0.4941], ["La", 0.6877, 0.1371, 0.5329], ["O", 0.8902, 0.7254, 0.8573], ["La", 0.8103, 0.9085, 0.8495], ["O", 0.1658, 0.5313, 0.536], ["La", 0.2056, 0.4327, 0.5903], ["La", 0.2002, 0.6628, 0.7517], ["La", 0.5161, 0.8766, 0.6784], ["Mg", 0.5098, 0.2094, 0.8963], ["Mg", 0.8782, 0.2176, 0.694], ["La", 0.5657, 0.7204, 0.5892], ["La", 0.5292, 0.6228, 0.7446], ["La", 0.8407, 0.8478, 0.5323], ["O", 0.0771, 0.2791, 0.9506], ["O", 0.3516, 0.1557, 0.8927], ["O", 0.5615, 0.8162, 0.7469], ["O", 0.9025, 0.4781, 0.5679], ["O", 0.2668, 0.3851, 0.785], ["O", 0.8739, 0.8798, 0.4601], ["La", 0.8186, 0.6847, 0.9225], ["O", 0.6796, 0.7963, 0.8882], ["La", 0.0117, 0.2472, 0.4914]]}, "structure_after_r2scan": {"lattice_angstrom": [[11.814, 0.0, 0.0], [0.0, 11.814, 0.0], [0.0, 0.0, 33.873]], "sites_fractional": [["Ga", 0.9745, 0.9758, 0.4358], ["Ga", 0.2524, 0.2979, 0.4259], ["Ga", 0.0177, 0.5224, 0.4372], ["Ga", 0.228, 0.723, 0.4301], ["Ga", 0.5045, 0.0376, 0.4352], ["Ga", 0.7231, 0.2233, 0.4373], ["Ga", 0.5054, 0.4401, 0.4398], ["Ga", 0.7568, 0.7908, 0.4389], ["As", 0.1129, 0.3933, 0.3873], ["Sb", 0.3642, 0.1376, 0.3887], ["As", 0.1193, 0.8702, 0.3931], ["Sb", 0.3952, 0.6144, 0.3954], ["As", 0.6305, 0.3605, 0.3907], ["Sb", 0.8744, 0.1246, 0.3919], ["As", 0.6174, 0.8888, 0.3946], ["Sb", 0.8631, 0.6324, 0.3968], ["Ga", 0.0094, 0.2501, 0.348], ["Ga", 0.2363, 0.9963, 0.3491], ["Ga", 0.0029, 0.7448, 0.3496], ["Ga", 0.2483, 0.5085, 0.3484], ["Ga", 0.5092, 0.248, 0.3465], ["Ga", 0.7388, 0.0011, 0.3487], ["Ga", 0.5109, 0.7515, 0.3502], ["Ga", 0.7417, 0.5017, 0.35], ["As", 0.125, 0.125, 0.3052], ["Sb", 0.375, 0.375, 0.3052], ["As", 0.125, 0.625, 0.3052], ["Sb", 0.375, 0.875, 0.3052], ["As", 0.625, 0.125, 0.3052], ["Sb", 0.875, 0.375, 0.3052], ["As", 0.625, 0.625, 0.3052], ["Sb", 0.875, 0.875, 0.3052], ["Ga", 0.0087, 0.0, 0.2616], ["Ga", 0.2413, 0.25, 0.2616], ["Ga", 0.0087, 0.5, 0.2616], ["Ga", 0.2413, 0.75, 0.2616], ["Ga", 0.5087, 0.0, 0.2616], ["Ga", 0.7413, 0.25, 0.2616], ["Ga", 0.5087, 0.5, 0.2616], ["Ga", 0.7413, 0.75, 0.2616], ["As", 0.125, 0.375, 0.218], ["Sb", 0.375, 0.125, 0.218], ["As", 0.125, 0.875, 0.218], ["Sb", 0.375, 0.625, 0.218], ["As", 0.625, 0.375, 0.218], ["Sb", 0.875, 0.125, 0.218], ["As", 0.625, 0.875, 0.218], ["Sb", 0.875, 0.625, 0.218], ["Ga", 0.0087, 0.25, 0.1744], ["Ga", 0.2413, 0.0, 0.1744], ["Ga", 0.0087, 0.75, 0.1744], ["Ga", 0.2413, 0.5, 0.1744], ["Ga", 0.5087, 0.25, 0.1744], ["Ga", 0.7413, 0.0, 0.1744], ["Ga", 0.5087, 0.75, 0.1744], ["Ga", 0.7413, 0.5, 0.1744], ["As", 0.125, 0.125, 0.1308], ["Sb", 0.375, 0.375, 0.1308], ["As", 0.125, 0.625, 0.1308], ["Sb", 0.375, 0.875, 0.1308], ["As", 0.625, 0.125, 0.1308], ["Sb", 0.875, 0.375, 0.1308], ["As", 0.625, 0.625, 0.1308], ["Sb", 0.875, 0.875, 0.1308], ["Ga", 0.0155, 0.9955, 0.0859], ["Ga", 0.2412, 0.2502, 0.086], ["Ga", 0.0062, 0.5056, 0.0882], ["Ga", 0.2405, 0.7481, 0.089], ["Ga", 0.5053, 0.0059, 0.088], ["Ga", 0.7515, 0.2375, 0.0865], ["Ga", 0.5177, 0.4911, 0.0883], ["Ga", 0.74, 0.7499, 0.0867], ["As", 0.1167, 0.377, 0.0459], ["Sb", 0.3831, 0.1317, 0.0393], ["As", 0.1337, 0.8684, 0.0425], ["Sb", 0.3767, 0.6189, 0.0492], ["As", 0.6312, 0.3602, 0.0449], ["Sb", 0.8896, 0.1178, 0.0387], ["As", 0.6178, 0.8781, 0.0468], ["Sb", 0.8808, 0.6316, 0.0415], ["Ga", 0.9869, 0.2822, 0.9963], ["Ga", 0.2686, 0.9777, 0.9996], ["Ga", 0.0382, 0.7305, 0.9963], ["Ga", 0.2334, 0.5088, 0.0067], ["Ga", 0.5519, 0.2221, 0.9943], ["Ga", 0.741, 0.9907, 0.0022], ["Ga", 0.4736, 0.7723, 0.0077], ["Ga", 0.7718, 0.4667, 0.0078], ["La", 0.0792, 0.7541, 0.8482], ["O", 0.215, 0.3619, 0.8827], ["O", 0.9896, 0.7875, 0.949], ["O", 0.4478, 0.6619, 0.5335], ["Mg", 0.4151, 0.4194, 0.6693], ["La", 0.3148, 0.5516, 0.5006], ["O", 0.7072, 0.5202, 0.9622], ["O", 0.5036, 0.0352, 0.7289], ["La", 0.2039, 0.9442, 0.495], ["O", 0.655, 0.1116, 0.977], ["La", 0.7011, 0.9708, 0.7486], ["O", 0.003, 0.9581, 0.8485], ["La", 0.2669, 0.2481, 0.9446], ["O", 0.1928, 0.8642, 0.8957], ["O", 0.2153, 0.0591, 0.6326], ["O", 0.5294, 0.2558, 0.8407], ["O", 0.0101, 0.2657, 0.7256], ["O", 0.8733, 0.0684, 0.9043], ["O", 0.8338, 0.6139, 0.6474], ["O", 0.9551, 0.4625, 0.4826], ["La", 0.082, 0.0532, 0.5826], ["La", 0.5748, 0.9024, 0.9338], ["La", 0.8327, 0.6446, 0.778], ["La", 0.2726, 0.2385, 0.8307], ["Mg", 0.5946, 0.097, 0.8353], ["O", 0.1418, 0.6066, 0.4508], ["O", 0.1184, 0.5869, 0.8095], ["O", 0.5732, 0.6778, 0.6617], ["O", 0.6952, 0.7628, 0.4878], ["O", 0.9886, 0.5507, 0.74], ["O", 0.2935, 0.7699, 0.4768], ["O", 0.393, 0.6536, 0.7993], ["O", 0.5247, 0.4223, 0.7206], ["O", 0.7499, 0.7894, 0.5907], ["O", 0.1358, 0.0341, 0.7191], ["La", 0.0323, 0.3877, 0.7777], ["O", 0.6371, 0.5223, 0.8865], ["O", 0.3667, 0.4942, 0.6204], ["La", 0.151, 0.2111, 0.6809], ["O", 0.3649, 0.3794, 0.4527], ["La", 0.8289, 0.9683, 0.6332], ["O", 0.1749, 0.6213, 0.8898], ["O", 0.754, 0.2843, 0.8938], ["O", 0.8225, 0.8404, 0.7832], ["O", 0.6516, 0.5812, 0.8026], ["O", 0.5344, 0.9004, 0.5508], ["La", 0.2819, 0.5261, 0.8414], ["O", 0.4103, 0.5869, 0.8915], ["O", 0.2607, 0.0756, 0.5427], ["Mg", 0.3567, 0.3971, 0.7388], ["O", 0.3932, 0.8286, 0.6225], ["La", 0.5162, 0.5046, 0.942], ["O", 0.0753, 0.2081, 0.817], ["O", 0.3327, 0.2897, 0.6946], ["O", 0.5494, 0.3481, 0.6423], ["O", 0.6004, 0.0712, 0.8947], ["O", 0.8261, 0.0296, 0.5644], ["La", 0.3027, 0.6623, 0.6512], ["O", 0.9089, 0.5197, 0.9119], ["O", 0.0334, 0.0451, 0.4796], ["Mg", 0.0639, 0.7588, 0.5859], ["O", 0.4338, 0.8221, 0.8927], ["La", 0.0032, 0.547, 0.6707], ["O", 0.7318, 0.8807, 0.6844], ["O", 0.5023, 0.9644, 0.8218], ["O", 0.5017, 0.1824, 0.5549], ["Mg", 0.0013, 0.5548, 0.5302], ["O", 0.1033, 0.8815, 0.5472], ["La", 0.1628, 0.9014, 0.6745], ["La", 0.8961, 0.1949, 0.8493], ["La", 0.0869, 0.0167, 0.7858], ["O", 0.7175, 0.3015, 0.5617], ["O", 0.0355, 0.24, 0.5565], ["La", 0.3411, 0.9723, 0.8684], ["O", 0.9396, 0.695, 0.5525], ["O", 0.3766, 0.8754, 0.9804], ["O", 0.1241, 0.7053, 0.6903], ["La", 0.7532, 0.4482, 0.5158], ["Mg", 0.8199, 0.6223, 0.5897], ["O", 0.9421, 0.1377, 0.6445], ["La", 0.4084, 0.0134, 0.5902], ["La", 0.6735, 0.3986, 0.8358], ["O", 0.792, 0.2614, 0.4843], ["O", 0.8622, 0.3633, 0.9806], ["O", 0.2687, 0.051, 0.8084], ["O", 0.1669, 0.833, 0.7878], ["Mg", 0.7337, 0.1382, 0.923], ["O", 0.3311, 0.817, 0.7083], ["O", 0.8624, 0.3686, 0.8142], ["O", 0.7561, 0.8931, 0.961], ["Mg", 0.7358, 0.7194, 0.6768], ["La", 0.0357, 0.9692, 0.9247], ["La", 0.683, 0.4765, 0.6715], ["O", 0.0783, 0.371, 0.6402], ["O", 0.7285, 0.617, 0.7234], ["La", 0.2999, 0.7218, 0.9301], ["La", 0.5476, 0.1884, 0.6894], ["La", 0.5228, 0.3905, 0.5772], ["O", 0.5695, 0.4475, 0.4883], ["O", 0.1417, 0.6186, 0.9806], ["La", 0.5441, 0.6864, 0.8528], ["O", 0.6111, 0.1309, 0.4596], ["O", 0.7526, 0.0827, 0.8154], ["La", 0.365, 0.2135, 0.5064], ["La", 0.0875, 0.4769, 0.9244], ["O", 0.53, 0.0478, 0.6422], ["O", 0.3465, 0.3793, 0.5426], ["O", 0.1943, 0.0493, 0.959], ["O", 0.1372, 0.624, 0.6142], ["La", 0.3905, 0.9173, 0.7686], ["O", 0.1901, 0.2376, 0.4707], ["Mg", 0.7942, 0.4124, 0.9272], ["O", 0.6638, 0.5453, 0.5767], ["O", 0.5148, 0.7022, 0.9615], ["La", 0.8965, 0.3065, 0.6036], ["O", 0.7358, 0.1329, 0.7076], ["O", 0.0109, 0.887, 0.6241], ["O", 0.3297, 0.5442, 0.7091], ["O", 0.4142, 0.9962, 0.477], ["O", 0.4991, 0.2879, 0.9482], ["O", 0.8314, 0.3629, 0.6669], ["O", 0.2945, 0.4465, 0.9623], ["La", 0.4964, 0.8109, 0.4935], ["La", 0.6799, 0.1339, 0.5327], ["O", 0.89, 0.731, 0.8605], ["La", 0.8075, 0.9084, 0.849], ["O", 0.159, 0.5327, 0.5344], ["La", 0.1959, 0.4333, 0.5892], ["La", 0.198, 0.6645, 0.7511], ["La", 0.5121, 0.8753, 0.6783], ["Mg", 0.5087, 0.2109, 0.8964], ["Mg", 0.8738, 0.2199, 0.6941], ["La", 0.5616, 0.7202, 0.5882], ["La", 0.5278, 0.6212, 0.7453], ["La", 0.843, 0.849, 0.5318], ["O", 0.0723, 0.2803, 0.9515], ["O", 0.3504, 0.1563, 0.8923], ["O", 0.5592, 0.816, 0.7468], ["O", 0.8976, 0.4745, 0.5664], ["O", 0.2632, 0.386, 0.7856], ["O", 0.8743, 0.8776, 0.4581], ["La", 0.8134, 0.6868, 0.9238], ["O", 0.676, 0.797, 0.8885], ["La", 0.0066, 0.247, 0.4916]]}, "definitions": "The barrier for holes is the channel's valence edge less the insulator's, and that for electrons is the insulator's conduction edge less the channel's. By our own rule, the glass's valence edge passes over one filled level for every 20 anions, which in oxides usually puts it 0.2 to 0.7 eV under the highest, and with nitrogen can put it further. Its conduction edge passes over up to as many empty levels that are spread over fewer than ten atoms.", "run_times": ["r²SCAN and HSE06 on the channel's crystal in our DFT code (8 atoms): 91 s on 16 vCPUs (AMD EPYC).", "melt, quench and vibrations of the glass with PET-MAD, 6 runs (96 atoms): 672 to 782 s each on 4 vCPUs (Intel Xeon).", "r²SCAN relaxation of the glass in our DFT code, 6 runs (96 atoms): 94 to 1,003 s each on 16 vCPUs (AMD EPYC).", "levels of the glass in our DFT code, once with HSE06 and twice with dielectric-dependent PBE0, 6 runs (96 atoms): 298 to 543 s each on 16 vCPUs (AMD EPYC, Intel Xeon).", "melt and quench of the insulator on the channel with PET-MAD, 10 runs (232 atoms): 856 to 1,447 s each on 16 vCPUs (AMD EPYC, Intel Xeon).", "r²SCAN relaxation of the stack in our DFT code, 10 runs (232 atoms): 321 to 669 s each on 16 vCPUs (Intel Xeon)."]}